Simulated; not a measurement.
{"formula": "Y2PtGe2", "space_group": "P4/mbm", "property": "optical response and colour of a metal", "method": {"name": "r²SCAN", "program": "dft", "known_error": "In our tests on 21 metals, its reflectance near 633 nm missed the measured one by 4 percentage points in the median, but by 19 to 28 in copper, TiN and AuAl₂, and in an earlier test by 38 in VN."}, "notes": ["The spectrum is that of independent particles, without local fields or spin–orbit coupling. The free electrons' damping isn't calculated, but taken as 0.1 eV. The transitions between bands are smeared by 0.1 eV, and their lifetimes, which would smooth peaks and dips, are left out.", "A reflectance is a flat surface's at normal incidence, and the colour is that of its mirror reflection in daylight. They and ε are means over polarisations. The film is free-standing and has that mean ε, and the sunlight is AM1.5G. The sphere is far smaller than the wavelength, and a value for a range is a mean over photon energy.", "The lowest plasmon is taken as the first energy at which ε₁ rises through zero with an ε₂ under 2, or under 5 if that zero is sharp. The strongest peak of energy loss can lie far higher. Over 8 eV ε₁ often grazes zero, so the plasmon can be many eV wide, and another zero could have counted. Its energy hasn't been tested against measurement."], "values": {"unscreened_plasma_energy_of_free_electrons_eV": 2.48, "least_unscreened_plasma_energy_over_polarisations_eV": 2.35, "polarisation_of_plasmon_and_onset": "along c", "lowest_plasmon_eV": 15.06, "interband_onset_eV": null, "reflectance_percent": {"450 nm": 48, "550 nm": 48, "633 nm": 48, "650 nm": 48}, "permittivity_at_633_nm": {"ε1": 8.8, "ε2": 19}, "interband_ε2": {"0.5 eV": 30, "0.75 eV": 20, "1 eV": 19, "1.25 eV": 19, "1.5 eV": 15, "2 eV": 19, "3 eV": 17, "5 eV": 9.7}, "colour_CIELAB": {"L*": 75, "a*": 0, "b*": 0, "C*": 0}, "sunlight_absorbed_by_an_opaque_piece_percent": 51, "daylight_through_a_10_nm_film_percent": 24, "width_of_hyperbolic_range_eV": 0.0, "absorption_of_a_small_sphere_in_water_um2_per_um3": {"400 to 700 nm": 13, "700 to 1350 nm": 4.7}, "mean_interband_ε2_from_800_to_2500_nm": 20}, "structure": {"cell": {"a": 6.709, "c": 4.484}, "sites": [["Y", "4g", 0.1734, 0.6734, 0], ["Pt", "2b", 0, 0, 0.5], ["Ge", "4h", 0.3632, 0.8632, 0.5]], "relaxed_in": "r²SCAN", "starting_structure": "a calculated one from the Alexandria database"}, "ground_state": {"method": "r²SCAN", "program": "dft", "energy_above_hull_meV_per_atom": 88, "magnetic_order": "none"}, "notes_on_the_results": {"notes": ["The free electrons' plasma energy is 2.48 eV (2.3 across c and 2.7 along c). The plasmon is given for light polarised along c, where the crystal conducts best. That polarisation's ε₁ first rises through zero at 0.62 eV, but with an ε₂ of 20 that is too damped to count as a plasmon. The lowest zero that is sharp, or has little loss, is the plasmon at 15.06 eV.", "Up to 8 eV, the mean ε₂ of the transitions between bands has a local peak of 20 at 1.8 eV. For light polarised along c, the ε₂ of the transitions between bands is already over 1 at 0.3 eV, the lowest energy that is looked at, so no onset is given. A clear window, in which it stays under 1 just above the plasmon, is looked for only where the plasmon lies under 5 eV.", "The absorption of a small sphere of it in water has no strong, clear peak between 0.5 and 5 eV, but rises to 48 μm² per μm³ by 5 eV. The sphere's plasmon needs ε₁ near −3.5 and a small ε₂.", "From 4.15 eV to 6.19 eV, ε₁ is negative for one polarisation and positive for another, and that is the widest of several such stretches. But to count as hyperbolic it has to be larger in size than ε₂ in both, and no such range is 0.05 eV wide. Within that stretch it comes nearest at 5.64 eV, where ε is −1.7 + 8.6i across c and 2.3 + 10i along c.", "The remaining notes are on the crystal's structure and ground state.", "Another structure of this formula, one from Alexandria in space group C2/m, lies 68 meV per atom below the crystal."]}, "run_times": {"this_property": ["r²SCAN single point with independent-particle optics (10 atoms, 300 k-points, 150-point k-mesh for the optics, 159 bands, k·p interpolation between the k-points): 89 s on 4 vCPUs (Intel Xeon)."]}}